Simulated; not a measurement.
{"formula": "Ag2MgFeF7", "space_group": "Imma", "property": "magnetic ground state among collinear orders", "method": {"name": "r²SCAN+U (U = 2.5 eV on Fe)", "program": "dft", "known_error": "On oxides and halides with a U in our tests, it told rightly whether a magnet has a net moment or is an antiferromagnet in 158 of 184, missed measured ordered moments by 0.3 μB on average, and gave an order to 10 of 11 that really have none. Its competing phases and elements may have used one too. Put on one zero, their energies agreed within 0.13 meV per atom in nine of ten, but about one magnetic run in fifty ended in another state."}, "notes": ["The moments are spins alone, and a site's is that within a sphere whose radius is about 0.4 of its atom's shortest bond.", "A label such as F2 counts that element's sites, in the structure's order.", "In our tests on five chlorides and bromides, the gap in r²SCAN with a U was up to 1.5 eV too narrow. We have tested no fluoride, whose gap may be several eV too narrow."], "caution": "Some of these results are doubtful; see the notes after them.", "structure": {"cell": {"a": 7.309, "b": 10.3, "c": 7.69}, "sites": [["Ag", "4a", 0, 0, 0], ["Ag", "4c", 0.25, 0.25, 0.25], ["Mg", "4d", 0.25, 0.25, 0.75], ["Fe", "4b", 0, 0, 0.5], ["F", "4e", 0, 0.25, 0.8387], ["F", "8h", 0, 0.0943, 0.2784], ["F", "16j", 0.1928, 0.1155, 0.5734]], "relaxed_in": "r²SCAN+U (U = 2.5 eV on Fe)", "starting_structure": "a guess, made by putting other elements into another crystal's structure, and relaxing or resizing it with learned potentials"}, "values": {"magnetic_order": "antiferromagnetic", "kind_of_order_is_decided_in_this_method": true, "net_moment_μB_per_formula_unit": 0.0, "site_moments_μB": {"Fe": [4.08, -4.08], "F2": [0.08, -0.08], "F3": [0.08, -0.08]}, "list_of_orders": [{"order": "the ground state's order (spins opposed in all of the Fe–Fe pairs at 5.15 Å and all at 5.30 Å)", "energy_meV_per_magnetic_atom": -1.7}, {"order": "spins opposed in all of the Fe–Fe pairs at 5.15 Å and half at 5.30 Å", "energy_meV_per_magnetic_atom": -1.4}, {"order": "spins opposed in all of the Fe–Fe pairs at 5.15 Å and none at 5.30 Å", "energy_meV_per_magnetic_atom": -0.9}, {"order": "spins opposed in half of the Fe–Fe pairs at 5.15 Å and half at 5.30 Å", "energy_meV_per_magnetic_atom": -0.9}, {"order": "parallel spins", "energy_meV_per_magnetic_atom": 0}]}, "ground_state": {"method": "r²SCAN+U", "program": "dft", "energy_above_hull_meV_per_atom": 2}, "notes_on_the_results": {"notes": ["By their coarse meshes of k-points, the list's energies can be several meV off.", "Spins are opposed in all of the Fe–Fe pairs at 5.15 Å and in all at 5.30 Å. The spins form alternating (011) layers, 3.1 Å apart.", "This is the lowest state found from eight collinear starts. The list's distances and energies, per Fe, are from rougher runs with fewer k-points, on the structure relaxed from parallel spins. With the full k-points, and relaxed only where that promised a gain, this state lies 1.7 meV per Fe below parallel spins. Relaxing this order promised next to no gain, so its structure is the one to which the parallel start relaxed. The list leaves out further states, from −0.8 up."]}}